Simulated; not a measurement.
{"title": "Sb dissolved in ZrN", "series": ["Guests in ZrN, between the sites", "Guests in ZrN, on the N site", "Guests in ZrN, on the Zr site", "Sb in conducting nitrides, between the sites", "Sb in conducting nitrides, on a metal's site", "Sb in conducting nitrides, on a non-metal's site"], "method": "Plane-wave PAW DFT in our DFT code, in a neutral periodic cell of the ideal crystal, of fixed size, at 0 K, with no zero-point energy or spin–orbit coupling. The learned potential PET-OMat-S 1.0 proposed starting structures, and gives none of the values. r²SCAN relaxed them with quicker settings: a 2×2×2 k-mesh, a smearing of 0.2 eV, coarser grids, larger cores for a host's late metals, and plane waves that fade out around 390 eV. r²SCAN's energies are single points at those structures, on a 6×6×6 mesh (interpolated from a coarser one) with that cutoff at 510 eV and a search for lower electronic and magnetic states, and are extrapolated from a smearing of 0.1 eV to none. PBEsol, RPBE and optB86b-vdW gave single points on the coarse mesh, with spin only where r²SCAN has moments and with those structures stretched to each one's own lattice, and take r²SCAN's correction for the mesh.", "definitions": "A solution energy is that of putting one guest atom in the crystal, and is positive where that costs energy. The guest comes from rhombohedral Sb. A removed host atom goes to a reservoir at either of two limits. Each is where the host meets that pure element (hexagonal close-packed Zr; N₂ gas) or, if that comes first, where the other element's vacancies cost nothing. Each method has its own limits, which are named as in r²SCAN. These are outer bounds, which ignore antisites, the host's other compounds and any that the guest would form. A relaxation volume is by how much the defect would swell a free crystal, from the cell's pressure. The strain energy is roughly what that swelling would take off the solution energy, and hasn't been taken off. A route's highest saddle includes the making of any vacancy, and so is its activation energy in equilibrium, along its easiest direction. Routes and sites that aren't listed aren't compared, and may be lower.", "known_errors": "These solution energies haven't been checked against measurements. Interstitials' barriers in compounds haven't been checked against measurements. In compounds, activation energies were on average 51% off the measured ones, and 9 of 10 were too high. That misses our mark for the values. In tests, a final mesh 1.6 times as dense moved 9 solution energies by 0.03 eV on average (0.9% of their size, and 0.06 eV at most). Cells of twice the size moved 15 solution energies by 0.05 eV on average (1.4% of their size, and 0.19 eV at most). VASP in our DFT code's place moved 9 solution energies by 0.01 eV on average (0.3% of their size, and 0.03 eV at most).", "host": {"name": "ZrN", "structure": "rock salt", "space_group": "Fm-3m (225)", "r²SCAN lattice constants, Å": [4.586, 4.586, 4.586], "r²SCAN bulk modulus, GPa": 262, "supercell": "128 sites, at least 12.97 Å from their images", "formation energy, eV per atom": {"r²SCAN": -1.94, "PBEsol": -1.94, "RPBE": -1.54, "optB86b-vdW": -1.95}, "r²SCAN mean Bader charges, e": {"Zr": 1.98, "N": -1.98}, "r²SCAN chemical potentials, in eV from the pure elements'": {"Zr-rich (where N vacancies cost nothing)": {"Zr": -0.4, "N": -3.48}, "N-rich (where Zr vacancies cost nothing)": {"Zr": -2.62, "N": -1.26}}}, "sites": {"on the Zr site": {"solution energy, eV": {"against pure Zr": {"r²SCAN": 7.36, "PBEsol": 6.92, "RPBE": 6.68, "optB86b-vdW": 6.95}, "Zr-rich (where N vacancies cost nothing)": {"r²SCAN": 6.96, "PBEsol": 6.45, "RPBE": 6.22, "optB86b-vdW": 6.55}, "N-rich (where Zr vacancies cost nothing)": {"r²SCAN": 4.74, "PBEsol": 3.47, "RPBE": 4.25, "optB86b-vdW": 3.74}}, "agreement": "r²SCAN, PBEsol, RPBE and optB86b-vdW put its value against pure Zr from 6.68 to 7.36 eV, a spread of 9% of r²SCAN's value.", "in r²SCAN": {"guest's nearest atoms' distances, Å": {"N": [2.32, 2.32, 2.32, 2.33, 2.33, 2.33]}, "guest's Bader charge, e": 1.61, "guest's Bader volume, Å³": 13.9, "guest's moment, μB": 0.0, "relaxation volume, Å³": 5.4, "those distances in the perfect crystal, Å": {"N": [2.29, 2.29, 2.29, 2.29, 2.29, 2.29]}, "guest's distance from the site, Å": 0.01, "largest move of a host atom, Å": 0.04, "strain energy of the fixed cell, eV": 0.02, "atoms around the guest (x y z from it, Å)": "N 0.01 0.01 2.32; N -2.32 0.00 -0.01; N 0.00 -2.32 -0.01; N 2.33 0.01 0.00; N 0.00 0.00 -2.33; N 0.00 2.33 0.00; Zr -2.31 0.00 2.31; Zr 0.00 -2.32 2.31; Zr -2.31 2.32 0.00; Zr 2.32 -2.31 0.00; Zr -2.32 -2.32 0.00; Zr 2.32 0.00 -2.32; Zr 0.00 2.32 -2.32; Zr 2.32 0.00 2.32; Zr -2.32 0.00 -2.32; Zr 0.00 -2.32 -2.32; Zr 0.00 2.33 2.32; Zr 2.32 2.32 0.00"}}, "on the N site": {"solution energy, eV": {"against pure N": {"r²SCAN": 9.55, "PBEsol": 9.45, "RPBE": 8.6, "optB86b-vdW": 9.44}, "Zr-rich (where N vacancies cost nothing)": {"r²SCAN": 6.07, "PBEsol": 6.05, "RPBE": 5.98, "optB86b-vdW": 5.93}, "N-rich (where Zr vacancies cost nothing)": {"r²SCAN": 8.29, "PBEsol": 9.02, "RPBE": 7.95, "optB86b-vdW": 8.75}}, "agreement": "r²SCAN, PBEsol, RPBE and optB86b-vdW put its value against pure N from 8.60 to 9.55 eV, a spread of 10% of r²SCAN's value.", "in r²SCAN": {"guest's nearest atoms' distances, Å": {"Zr": [2.57, 2.57, 2.57, 2.57, 2.57, 2.57], "N": [3.29, 3.29, 3.29, 3.29, 3.29, 3.29, 3.3, 3.3, 3.3, 3.3, 3.3, 3.3]}, "guest's Bader charge, e": -1.39, "guest's Bader volume, Å³": 22.8, "guest's moment, μB": 0.0, "relaxation volume, Å³": 24.3, "those distances in the perfect crystal, Å": {"Zr": [2.29, 2.29, 2.29, 2.29, 2.29, 2.29]}, "guest's distance from the site, Å": 0.0, "largest move of a host atom, Å": 0.28, "strain energy of the fixed cell, eV": 0.31, "atoms around the guest (x y z from it, Å)": "Zr 2.57 0.00 0.00; Zr 0.00 -2.57 0.00; Zr -2.57 0.00 0.00; Zr 0.00 0.00 2.57; Zr 0.00 2.57 0.00; Zr 0.00 0.00 -2.57; N 2.33 2.33 0.00; N 0.00 2.33 2.33; N -2.33 0.00 -2.33; N 2.33 0.00 2.33; N 0.00 -2.33 -2.33; N -2.33 -2.33 0.00; N 0.00 2.33 -2.33; N -2.33 2.33 0.00; N 2.33 0.00 -2.33; N -2.33 0.00 2.33; N 2.33 -2.33 0.00; N 0.00 -2.33 2.33"}}, "added, as an interstitial": {"solution energy, eV": {"r²SCAN": 11.9, "PBEsol": 12.24, "RPBE": 11.47, "optB86b-vdW": 12.01}, "agreement": "r²SCAN, PBEsol, RPBE and optB86b-vdW put it from 11.47 to 12.24 eV, a spread of 6% of r²SCAN's value.", "in r²SCAN": {"form": "The guest is on a site of N, 0.06 Å from its centre. An atom of N (3.8 Å from the guest) lies off the sites, 1.98 Å from an atom of Zr.", "guest's nearest atoms' distances, Å": {"Zr": [2.57, 2.58, 2.58, 2.59, 2.59, 2.59], "N": [3.24, 3.29, 3.29, 3.29, 3.29, 3.31, 3.31, 3.32, 3.32, 3.33, 3.33]}, "guest's Bader charge, e": -1.4, "guest's Bader volume, Å³": 23.1, "guest's moment, μB": 0.0, "relaxation volume, Å³": 37.5, "atoms around the guest (x y z from it, Å)": "Zr 0.15 0.15 -2.56; Zr 0.08 -2.58 0.08; Zr -2.58 0.08 0.08; Zr 0.07 0.07 2.59; Zr 0.05 2.59 0.02; Zr 2.59 0.05 0.02; N -2.29 -2.29 0.03; N -2.52 0.23 -2.10; N 0.23 -2.52 -2.10; N -2.27 0.03 2.37; N 0.03 -2.27 2.37; N -2.30 2.38 0.04; N 2.38 -2.31 0.04; N 0.05 2.38 -2.31; N 2.38 0.05 -2.31; N 0.03 2.36 2.35; N 2.36 0.03 2.35; N 2.37 2.37 0.03", "strain energy of the fixed cell, eV": 0.74}}}, "compared": {"Zr-rich (where N vacancies cost nothing)": {"lowest of these sites": {"r²SCAN": "N site", "PBEsol": "N site", "RPBE": "N site", "optB86b-vdW": "N site"}, "each route's highest saddle over the guest on its lowest site, or in a pair with a vacancy where that lies lower, eV": {"as an interstitial": {"r²SCAN": 9.31, "PBEsol": 9.32, "RPBE": 8.6, "optB86b-vdW": 9.25}, "by Zr vacancies": {"r²SCAN": 6.75, "PBEsol": 7.54, "RPBE": 5.79, "optB86b-vdW": 7.46}, "by N vacancies": {"r²SCAN": 3.13, "PBEsol": 3.22, "RPBE": 2.84, "optB86b-vdW": 3.18}}, "such a pair's depth under the lowest site, with its vacancy paid for and with no clusters, eV": {"on N sites": {"r²SCAN": 0.22, "PBEsol": 0.19, "RPBE": 0.17, "optB86b-vdW": 0.19}}, "lowest of these routes": {"r²SCAN": "by N vacancies", "PBEsol": "by N vacancies", "RPBE": "by N vacancies", "optB86b-vdW": "by N vacancies"}}, "N-rich (where Zr vacancies cost nothing)": {"lowest of these sites": {"r²SCAN": "Zr site", "PBEsol": "Zr site", "RPBE": "Zr site", "optB86b-vdW": "Zr site"}, "each route's highest saddle over the guest on its lowest site, or in a pair with a vacancy where that lies lower, eV": {"as an interstitial": {"r²SCAN": 10.73, "PBEsol": 11.98, "RPBE": 10.43, "optB86b-vdW": 11.54}, "by Zr vacancies": {"r²SCAN": 3.74, "PBEsol": 4.26, "RPBE": 3.68, "optB86b-vdW": 4.11}, "by N vacancies": {"r²SCAN": 8.99, "PBEsol": 11.83, "RPBE": 8.61, "optB86b-vdW": 11.1}}, "such a pair's depth under the lowest site, with its vacancy paid for and with no clusters, eV": {"on Zr sites": {"r²SCAN": 0.31, "PBEsol": 0.27, "RPBE": 0.28, "optB86b-vdW": 0.28}}, "lowest of these routes": {"r²SCAN": "by Zr vacancies", "PBEsol": "by Zr vacancies", "RPBE": "by Zr vacancies", "optB86b-vdW": "by Zr vacancies"}}}, "run_times": ["r²SCAN relaxation of the perfect supercell, in our DFT code (128 atoms): 57 s on 16 vCPUs (AMD EPYC).", "r²SCAN single points at the full cutoff, on the fine mesh with a search for lower electronic states, and on the coarse mesh, in our DFT code (128 atoms): 1,172 s on 16 vCPUs (Intel Xeon).", "single points in PBEsol, RPBE, optB86b-vdW, in our DFT code (128 atoms): 121 s on 8 vCPUs (AMD EPYC).", "relaxations of a reference crystal or molecule in each functional, in our DFT code, 8 runs (2 to 6 atoms): 6 to 54 s each on 8 vCPUs (AMD EPYC).", "a search for single sites' forms with the learned potential PET-OMat-S 1.0, which only proposes structures, 2 runs (128 atoms): 69 to 101 s each on 4 vCPUs (AMD EPYC).", "r²SCAN relaxations of one site, in our DFT code, 2 runs (128 atoms): 105 to 116 s each on 8 vCPUs (AMD EPYC 9755).", "r²SCAN single points at the full cutoff, on the fine mesh with a search for lower electronic states, and on the coarse mesh, in our DFT code, 7 runs (128 to 129 atoms): 31 to 51 s each on one H100.", "single points in PBEsol, RPBE, optB86b-vdW, in our DFT code, 3 runs (128 to 129 atoms): 11 to 28 s each on one H100.", "a search for forms and paths with the learned potential PET-OMat-S 1.0, which only proposes structures (129 atoms): 1,775 s on 8 vCPUs (AMD EPYC).", "a stretch of the search for the lowest path, which is many r²SCAN relaxations and elastic bands, in our DFT code (129 atoms): 374 s on one H100."]}